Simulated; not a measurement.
{"formula": "Zn2P2O7", "space_group": "C2/m", "property": "refractive index and optical absorption", "method": {"name": "r²SCAN by independent particles, moved to HSE06's gap, without excitons, local fields, phonons or spin–orbit coupling", "program": "dft", "known_error": "In our tests on 54 crystals with direct gaps over 1.2 eV, it missed the refractive index measured below the gap by 3% on average, while Abbe numbers were about a quarter too high, and absorption near the edge was often only half the measured."}, "notes": ["The remaining notes are on the crystal's structure and ground state.", "A real form can lie above another if it is made at high pressure or temperature. DFT can also misrank two forms, as r²SCAN puts rutile above anatase, and hcp Co above bcc.", "The gap in r²SCAN is typically 20 to 30% too narrow, by our tests."], "structure": {"cell": {"a": 6.563, "b": 8.263, "c": 4.513, "beta": 104.86}, "sites": [["Zn", "4g", 0, 0.3094, 0], ["P", "4i", 0.2157, 0, 0.4071], ["O", "2c", 0, 0, 0.5], ["O", "4i", 0.382, 0, 0.7136], ["O", "8j", 0.2224, 0.153, 0.222]], "relaxed_in": "r²SCAN", "starting_structure": "a calculated one from the Materials Project"}, "values": {"refractive_index_at_long_wavelengths": 1.69, "electronic_permittivity": 2.87, "refractive_index_at_589_nm": 1.71, "refractive_index_at_589_nm_by_polarisation": {"at 13° from c": 1.69, "along b": 1.72, "at 28° from a": 1.72}, "birefringence_at_long_wavelengths": 0.023, "birefringence_at_589_nm": 0.024, "abbe_number": 76, "onset_of_direct_absorption_at_1_per_μm_eV": 6.88, "onset_above_band_gap_eV": 0.95, "onset_of_direct_absorption_at_10_per_μm_eV": 8.04, "direct_absorption_at_589_nm_per_μm": 0, "efficiency_of_an_ideal_solar_cell_0.5_μm_thick_by_direct_absorption_percent": 0.0}, "ground_state": {"method": "r²SCAN", "program": "dft", "energy_above_hull_meV_per_atom": 10, "magnetic_order": "none"}, "notes_on_the_results": {"notes": ["Every transition is moved up by 1.40 eV, which makes the least direct gap 6.53 eV, as in HSE06. The band gap in HSE06 is 5.94 eV, and without phonons nothing is absorbed between the two.", "The transition across r²SCAN's least direct gap, at Γ, is forbidden or nearly so: its Kane energy 2|p|²/m is under 0.01 eV. The first transition at that point whose mean Kane energy is 1 eV or more lies 0.32 eV higher.", "Direct absorption that is under 1 per μm, but can still matter in a thick piece, begins at the least direct gap of 6.53 eV.", "Some polarisation reaches 1 per μm at 6.86 eV, and at 7.18 eV all of them do, a spread of 0.32 eV.", "Up to 14 eV, the mean ε₂, smoothed, has a peak of 4.0 at 12.2 eV.", "The onsets share the error of HSE06's gap. In our tests on crystals other than halides to which it gave 4 to 6 eV, HSE06 missed 14 measured band gaps by 0.4 eV on average, nearly always too narrow, and 28 edges of absorption by as much, either way.", "The remaining notes are on the crystal's structure and ground state.", "The crystal lies 10 meV per atom above another structure of this formula, one from the Materials Project in space group Pbcm."]}, "run_times": {"this_property": ["HSE06 single point with band energies (11 atoms, 48 k-points, bands at 1 k-point): 21 s on 16 vCPUs (AMD EPYC).", "r²SCAN single point with independent-particle optics, 2 runs (11 atoms, 144 k-points): 15 s (1 k-point for the optics, 20 empty bands) and 4.0 min (29 empty bands) on 4 vCPUs.", "Together these used 22 vCPU-minutes."]}}